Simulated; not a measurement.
{"formula": "Sc7Ir2Te2", "space_group": "Imm2", "property": "Mössbauer parameters", "of": {"nucleus": "193Ir"}, "method": {"name": "r²SCAN", "program": "dft", "known_error": "These runs use's own PAW data, which differ from the ground state's."}, "notes": ["Spin–orbit coupling is left out, which can move the gradients at and beside Ir and Te. In our tests it moved some heavy elements' by next to nothing, and Bi's in Bi₂Se₃ by over half."], "structure": {"cell": {"a": 3.781, "b": 14.469, "c": 8.878}, "sites": [["Sc", "2a", 0, 0, 0], ["Sc", "4d", 0, 0.1334, 0.4156], ["Sc", "4d", 0, 0.3123, 0.6353], ["Sc", "4d", 0, 0.3553, 0.2708], ["Ir", "4d", 0, 0.2342, 0.938], ["Te", "2a", 0, 0, 0.6625], ["Te", "2b", 0, 0.5, 0.7623]], "relaxed_in": "r²SCAN", "starting_structure": "a calculated one, made by putting other elements into a structure from the Materials Project or the Crystallography Open Database and relaxing it with the learned potential PET-OMat"}, "values": {"sites": {"Ir": {"isomer_shift_mm_per_s": 2.51, "quadrupole_splitting_mm_per_s": 5.36, "Vzz_1e21_V_per_m2": 33.1, "asymmetry": 0.55, "Vzz_axis": "along a"}}}, "ground_state": {"method": "r²SCAN", "program": "dft", "energy_above_hull_meV_per_atom": 6, "magnetic_order": "none"}, "notes_on_the_results": {"notes": ["The parameters are for atoms at rest. Velocities are for the γ ray of 73 keV. The splitting has the sign of eQVzz, for the ground level's tabulated quadrupole moment Q of +751 mb (Stone, IAEA, INDC(NDS)-0833, 2021).", "By Löwdin's projections in the DFT code, Ir's d orbitals hold 8.14 electrons, and dxy + dx²−y² − (dxz + dyz)/2 − dz² is +0.01, with z along the axis of Vzz. These counts move charge from anions to cations, so they compare only between sites with like neighbours, and to about 0.03 electron. A positive imbalance makes Vzz more positive, but uneven p orbitals, which aren't counted, often outweigh it.", "The isomer shift is against Ir metal, from the density at the nucleus by a straight line that is fitted to the measured shifts of 7 sites. So few sites make the known error itself unsure, and five of them are complex ions, which we calculated in salts of our own choice."]}, "run_times": {"this_property": ["r²SCAN single point with electric field gradients (11 atoms, 864 k-points): 5.6 min on 4 vCPUs (Intel Xeon).", "r²SCAN single point with electric field gradients on a coarser k-mesh as a check (11 atoms, 432 k-points): 60 s on 4 vCPUs (Intel Xeon).", "r²SCAN single point (11 atoms, 432 k-points): 23 s on 16 vCPUs (AMD EPYC).", "Together these used 33 vCPU-minutes."]}}